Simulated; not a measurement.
{"material": "Ru₂B₃ on AlGaN₂(000-1)", "family": "contacts to nitride semiconductors", "design": {"semiconductor": "AlGaN2", "face": "(000-1)", "contact": "Ru2B3"}, "name": "Ru₂B₃ on AlGaN₂(000-1)", "semiconductor": "AlGaN2", "semiconductor_face": "(000-1)", "contact": "Ru2B3", "contact_structure": "relaxed from COD 1510952", "contact_space_group": "P6_3/mmc", "spin": "none, so any magnetic order is left out", "terminating_element": null, "segregated_element": null, "method": "Periodic cells of alternating semiconductor and contact, each with two interfaces and its own orientation of the contact, which takes the strain. The learned potential PET-MAD chose each cell's endings and arrangement. Our DFT code then relaxed all but the semiconductor's middle in r²SCAN (PAW, 480 eV). A barrier joins r²SCAN's Fermi level to the bulk's HSE06 band edges through the electrostatic potential in that middle, with spin–orbit coupling in the valence edge. It is the named face's, and the interface energy is the mean of that face's and the opposite one's. The interface energy is against the bulk semiconductor and the strained contact, whose strain energy is the learned potential's, at the chemical potentials given, which are in the middle of any range that is left free, and against the pure element for any added atoms. That with no reservoir has each cell at the potentials that favour it least, of those that the two crystals allow with the difference between the two mixed elements held as given. A relaxation has settled once its forces are under 0.12 eV/Å and the next step promises under 0.03 eV, or once they are under 0.35 eV/Å and two steps have gained under 0.03 eV.", "check_against_measurements": {"summary": "This method failed its comparison with measurements on such contacts. Against published electron barriers of 13 contacts on GaN and AlN, it was 1.16 eV off (root mean square), though studies of n-type and p-type layers differ by more than that among themselves. Within one study, the difference between two contacts was 1.00 eV off, which is worse than the 0.42 eV of predicting none. AlGaN₂, BN, most compounds and interface energies are unchecked. That comparison came before the search was made to favour stoichiometric faces, and a rerun of most of its cases was still worse than predicting none. The calculated gaps of GaN and AlN are 3.15 and 5.61 eV, against a measured 3.43 (Liu et al., MRS Proceedings) and 6.02 (Physical Review B 82, 075208, 2010). So these values are this method's, and aren't known to be a real contact's.", "properties": {}}, "notes": ["with one cell, the barrier is that of the arrangement found, and another search could give a different one", "across this face the ordered alloy is a stack of pure planes, and each face is tried with only three of its four endings, so which parent compound's layer the contact meets, and a surplus of up to a plane, needn't be a preference", "on this polar face the barrier is rough, as the potential's slope in the semiconductor's middle is followed in a straight line to the face", "every interface is clean and at 0 K; the search lets the outer 3 to 4 Å of each crystal mix, which for a reactive metal can take up most or all of the contact, as that may be only 11 Å thick", "the search is short and can miss the lowest arrangement, and the barriers have no image lowering or band bending", "the k-mesh is shifted to leave out the zone's centre, so states at a band's very edge aren't sampled; a negative barrier means that the Fermi level lies in the band, and its size is rough", "VASP supplied the band edges' small steps from the k-mesh to the true extrema, and the spin–orbit shift", "the two mixed elements' chemical potentials differ as the energies of formation of AlN and GaN do, or as nearly as the contact allows", "in choosing the cells, any more or less N than a stoichiometric face has was priced at whichever end of the semiconductor's range of chemical potentials favours it least", "AlGaN₂ is an ordered crystal, which stands for the alloy with equal parts", "the search could add or remove outer atoms, so the element that meets the contact needn't be the one that usually ends this face"], "caution": "Some of these results are doubtful; see the notes after them.", "electron_barrier_eV": 1.66, "hole_barrier_eV": 2.52, "hse06_band_gap_eV": 4.18, "interface_energy_J_per_m2": 1.41, "interface_energy_with_no_reservoir_J_per_m2": 2.19, "values_are": "means over the cells", "cells_without_a_result": 0, "barrier_standard_error_eV": 0.27, "barrier_standard_error_is": "from the 0.27 eV by which such a contact's cells usually scatter", "chemical_potentials_against_the_elements_eV": {"Al": -2.6, "Ga": -0.65, "N": -0.65, "Ru": -0.45, "B": -0.3}, "cells": [{"contact_face": "(0001)", "contact_strains_percent": [-4.7, -4.7], "area_angstrom2": 60.0, "formula": "Al28B97Ga28N64Ru63", "electron_barrier_eV": 1.66, "hole_barrier_eV": 2.52, "interface_energy_J_per_m2": 1.41, "rough_electron_barrier_at_the_opposite_face_eV": -0.49, "k_mesh": [4, 4, 1], "largest_force_eV_per_angstrom": 0.212, "relaxation_settled": true, "thickest_mixed_layer_angstrom": 0.3, "contact_atoms": 160, "contact_atoms_over_3.6_angstrom_from_the_semiconductors": 126, "structure_from_the_learned_potential": {"lattice_angstrom": [[6.291, 5.448, 0.0], [-7.864, 2.724, 0.0], [-0.449, -0.814, 45.362]], "species": ["B", "B", "B", "B", "B", "B", "B", "B", "B", "Ru", "Ru", "Ru", "Ru", "Ru", "Ru", "Ru", "Ru", "Ru", "B", "B", "B", "B", "B", "B", "B", "B", "B", "N", "N", "N", "N", "N", "N", "N", "N", "B", "N", "N", "N", "N", "N", "N", "N", "Ga", "Ga", "Ga", "Ga", "Ga", "Ga", "Ga", "Al", "Al", "Al", "Al", "Al", "Al", "Al", "N", "N", "N", "N", "N", "N", "N", "Ga", "Ga", "Ga", "Ga", "Ga", "Ga", "Ga", "N", "N", "N", "N", "N", "N", "N", "Al", "Al", "Al", "Al", "Al", "Al", "Al", "N", "N", "N", "N", "N", "N", "N", "Ga", "Ga", "Ga", "Ga", "Ga", "Ga", "Ga", "N", "N", "N", "N", "N", "N", "N", "Al", "Al", "Al", "Al", "Al", "Al", "Al", "N", "N", "N", "N", "N", "N", "N", "Ga", "Ga", "Ga", "Ga", "Ga", "Ga", "Ga", "N", "N", "N", "N", "N", "N", "N", "Al", "Al", "Al", "Al", "Al", "Al", "Al", "N", "N", "N", "N", "N", "N", "N", "B", "B", "B", "B", "B", "B", "Ru", "Ru", "Ru", "Ru", "Ru", "Ru", "Ru", "Ru", "Ru", "B", "B", "B", "B", "B", "B", "B", "B", "B", "Ru", "Ru", "Ru", "Ru", "Ru", "Ru", "Ru", "Ru", "Ru", "B", "B", "B", "B", "B", "B", "B", "B", "B", "B", "B", "B", "B", "B", "B", "B", "B", "B", "Ru", "Ru", "Ru", "Ru", "Ru", "Ru", "Ru", "Ru", "Ru", "B", "B", "B", "B", "B", "B", "B", "B", "B", "Ru", "Ru", "Ru", "Ru", "Ru", "Ru", "Ru", "Ru", "Ru", "B", "B", "B", "B", "B", "B", "B", "B", "B", "B", "B", "B", "B", "B", "B", "B", "B", "B", "Ru", "Ru", "Ru", "Ru", "Ru", "Ru", "Ru", "Ru", "Ru", "B", "B", "B", "B", "B", "B", "B", "B", "B", "Ru", "Ru", "Ru", "Ru", "Ru", "Ru", "Ru", "Ru", "Ru", "B", "B", "B", "B", "B", "B", "B", "B", "B"], "cartesian_positions_angstrom": [[1.508, 2.638, -13.746], [-0.591, 0.813, -13.769], [-5.824, 2.626, -13.783], [3.608, 4.45, -13.77], [0.975, 5.354, -13.769], [-3.211, 1.729, -13.782], [-1.133, 3.556, -13.714], [-1.646, 6.246, -13.732], [-3.715, 4.452, -13.729], [-6.873, 3.839, -12.385], [0.457, 3.844, -12.36], [-4.785, 5.668, -12.367], [-2.691, 7.48, -12.408], [-1.638, 2.017, -12.386], [-4.26, 2.931, -12.427], [-0.06, 6.569, -12.411], [2.55, 5.661, -12.396], [-2.17, 4.752, -12.287], [3.615, 4.488, -10.5], [-3.211, 1.714, -10.499], [0.992, 5.387, -10.493], [1.534, 2.644, -10.406], [-0.585, 0.804, -10.449], [-5.794, 2.619, -10.473], [-1.604, 6.348, -10.21], [-1.066, 3.45, -10.317], [-3.793, 4.428, -10.277], [-2.673, 7.538, -10.218], [0.491, 3.779, -10.064], [-4.816, 5.691, -10.056], [-1.605, 1.952, -10.165], [-4.286, 2.913, -10.272], [2.545, 5.685, -10.196], [-0.017, 6.622, -10.219], [-6.822, 3.834, -10.068], [-2.146, 4.713, -9.935], [-7.868, 2.656, -7.34], [1.549, 2.703, -7.298], [-4.682, 2.778, -7.383], [3.163, 5.414, -7.328], [-1.557, 2.754, -7.289], [-3.182, 5.468, -7.191], [0.004, 5.448, -7.292], [0.024, 3.66, -7.932], [-1.624, 6.238, -7.966], [-3.062, 3.742, -8.024], [-6.337, 3.62, -7.928], [1.586, 6.372, -7.717], [-1.557, 0.933, -7.772], [3.136, 3.562, -7.881], [-4.704, 2.755, -5.393], [-3.152, 5.45, -5.322], [-1.571, 2.739, -5.358], [-0.009, 5.443, -5.354], [0.011, -0.026, -5.379], [1.562, 2.717, -5.362], [3.155, 5.43, -5.349], [-6.291, 3.622, -4.857], [3.127, 3.63, -4.823], [-3.144, 3.628, -4.824], [-1.569, 6.351, -4.822], [-1.564, 0.903, -4.868], [0.001, 3.633, -4.832], [1.58, 6.368, -4.886], [-6.291, 3.632, -2.846], [3.145, 3.632, -2.846], [-3.145, 3.632, -2.846], [-1.573, 6.356, -2.846], [-1.573, 0.908, -2.846], [0.0, 3.632, -2.846], [1.573, 6.356, -2.846], [-4.718, 2.724, -2.178], [-3.145, 5.448, -2.178], [-1.573, 2.724, -2.178], [0.0, 5.448, -2.178], [0.0, 0.0, -2.178], [1.573, 2.724, -2.178], [3.145, 5.448, -2.178], [-4.718, 2.724, -0.286], [-3.145, 5.448, -0.286], [-1.573, 2.724, -0.286], [0.0, 5.448, -0.286], [0.0, 0.0, -0.286], [1.573, 2.724, -0.286], [3.145, 5.448, -0.286], [-6.291, 3.632, 0.286], [3.145, 3.632, 0.286], [-3.145, 3.632, 0.286], [-1.573, 6.356, 0.286], [-1.573, 0.908, 0.286], [0.0, 3.632, 0.286], [1.573, 6.356, 0.286], [-6.291, 3.632, 2.252], [3.145, 3.632, 2.252], [-3.145, 3.632, 2.252], [-1.573, 6.356, 2.252], [-1.573, 0.908, 2.252], [0.0, 3.632, 2.252], [1.573, 6.356, 2.252], [-4.718, 2.724, 2.919], [-3.145, 5.448, 2.919], [-1.573, 2.724, 2.919], [0.0, 5.448, 2.919], [0.0, 0.0, 2.919], [1.573, 2.724, 2.919], [3.145, 5.448, 2.919], [-4.716, 2.725, 4.803], [-3.146, 5.454, 4.799], [-1.571, 2.725, 4.801], [0.002, 5.448, 4.803], [0.001, 0.001, 4.803], [1.579, 2.724, 4.799], [3.143, 5.445, 4.799], [-6.289, 3.633, 5.399], [3.146, 3.632, 5.41], [-3.145, 3.639, 5.389], [-1.573, 6.356, 5.399], [-1.579, 0.904, 5.388], [0.007, 3.628, 5.39], [1.574, 6.355, 5.4], [-1.599, 0.9, 7.327], [-3.14, 3.662, 7.328], [0.023, 3.616, 7.329], [-1.583, 6.356, 7.344], [-6.285, 3.644, 7.344], [1.58, 6.348, 7.345], [3.146, 3.633, 7.364], [-1.572, 2.726, 7.984], [-0.012, 0.017, 8.015], [-4.698, 2.728, 8.019], [-0.008, 5.432, 8.02], [-3.147, 5.46, 8.072], [3.137, 5.443, 8.072], [1.582, 2.721, 8.075], [-1.569, 2.725, 9.829], [-0.027, 0.04, 9.864], [-4.668, 2.732, 9.869], [-0.017, 5.409, 9.871], [-3.191, 5.518, 9.976], [3.113, 5.372, 9.977], [1.659, 2.733, 9.981], [1.519, 6.356, 10.433], [-6.26, 3.582, 10.434], [-1.545, 6.409, 10.432], [-1.626, 0.944, 10.464], [-3.081, 3.665, 10.468], [-0.0, 3.568, 10.47], [3.148, 3.632, 10.634], [-6.232, 3.414, 11.862], [1.37, 6.414, 11.863], [-1.426, 6.521, 11.862], [-1.784, 1.107, 11.907], [-2.843, 3.719, 11.909], [-0.069, 3.335, 11.91], [3.156, 3.625, 13.266], [0.012, 7.257, 13.331], [-1.563, 2.717, 13.346], [-2.134, 5.423, 13.416], [1.07, 1.863, 13.421], [2.673, 6.315, 13.419], [5.303, 5.408, 13.433], [-4.235, 3.6, 13.436], [0.542, 4.59, 13.441], [-3.228, 6.626, 14.681], [-5.206, 4.931, 14.684], [2.181, 4.77, 14.685], [-0.582, 5.725, 14.772], [-7.316, 3.091, 14.773], [-4.655, 2.063, 14.773], [-2.686, 3.868, 14.797], [-0.009, 3.114, 14.799], [-1.998, 1.171, 14.798], [1.059, 1.84, 16.308], [-1.563, 2.715, 16.276], [5.267, 5.424, 16.319], [-4.205, 3.618, 16.321], [2.659, 6.33, 16.307], [3.156, 3.623, 16.267], [0.01, 7.255, 16.263], [0.54, 4.552, 16.322], [-2.114, 5.424, 16.305], [-7.316, 3.028, 17.719], [-2.071, 1.202, 17.728], [-3.138, 6.647, 17.728], [-4.707, 2.096, 17.72], [2.115, 4.834, 17.73], [-5.234, 4.842, 17.73], [-0.528, 5.752, 17.72], [0.004, 3.034, 17.729], [-2.62, 3.917, 17.728], [1.057, 1.818, 18.503], [-1.562, 2.718, 18.497], [5.263, 5.435, 18.505], [-4.192, 3.621, 18.505], [2.641, 6.348, 18.503], [3.158, 3.625, 18.49], [0.012, 7.258, 18.484], [0.537, 4.546, 18.505], [-2.091, 5.436, 18.502], [-7.326, 3.022, 19.948], [-2.083, 1.204, 19.952], [-3.135, 6.652, 19.953], [-4.709, 2.111, 19.948], [2.108, 4.838, 19.953], [-5.234, 4.838, 19.954], [-0.516, 5.748, 19.949], [0.01, 3.026, 19.952], [-2.614, 3.928, 19.952], [1.057, 1.815, 21.39], [-1.563, 2.722, 21.392], [5.255, 5.444, 21.39], [-4.187, 3.628, 21.39], [2.632, 6.354, 21.39], [3.155, 3.63, 21.392], [0.01, 7.262, 21.389], [0.534, 4.541, 21.39], [-2.088, 5.445, 21.39], [-7.332, 3.025, 22.825], [-2.09, 1.208, 22.825], [-3.139, 6.657, 22.826], [-4.712, 2.116, 22.825], [2.103, 4.841, 22.826], [-5.236, 4.841, 22.826], [-0.518, 5.749, 22.825], [0.006, 3.026, 22.826], [-2.616, 3.932, 22.825], [1.053, 1.815, 24.295], [-1.567, 2.722, 24.295], [5.248, 5.446, 24.294], [-4.189, 3.63, 24.294], [2.627, 6.354, 24.293], [3.151, 3.63, 24.294], [0.005, 7.262, 24.293], [0.529, 4.538, 24.294], [-2.092, 5.446, 24.294], [-7.334, 3.025, 25.047], [-2.091, 1.208, 25.047], [-3.14, 6.657, 25.047], [-4.713, 2.116, 25.046], [2.102, 4.841, 25.047], [-5.238, 4.841, 25.047], [-0.519, 5.749, 25.046], [0.005, 3.025, 25.047], [-2.616, 3.932, 25.046], [1.054, 1.815, 26.516], [-1.567, 2.722, 26.515], [5.248, 5.446, 26.513], [-4.188, 3.63, 26.514], [2.627, 6.355, 26.511], [3.151, 3.63, 26.513], [0.006, 7.262, 26.511], [0.529, 4.538, 26.513], [-2.092, 5.446, 26.513], [-7.331, 3.031, 27.945], [-2.086, 1.216, 27.945], [-3.136, 6.659, 27.944], [-4.709, 2.124, 27.942], [2.103, 4.843, 27.941], [-5.236, 4.842, 27.947], [-0.519, 5.75, 27.943], [0.004, 3.024, 27.949], [-2.613, 3.933, 27.946], [1.056, 1.818, 29.401], [-1.567, 2.727, 29.403], [5.251, 5.449, 29.39], [-4.183, 3.637, 29.395], [2.631, 6.357, 29.38], [3.153, 3.63, 29.388], [0.007, 7.265, 29.382], [0.528, 4.536, 29.388], [-2.092, 5.443, 29.391], [-7.328, 3.031, 30.839], [-2.083, 1.222, 30.84], [-3.13, 6.652, 30.83], [-4.703, 2.133, 30.816], [2.103, 4.844, 30.828], [-5.228, 4.841, 30.854], [-0.528, 5.748, 30.826], [-0.004, 3.025, 30.859], [-2.612, 3.939, 30.873]]}, "structure_relaxed_in_r2scan": {"lattice_angstrom": [[6.291, 5.448, 0.0], [-7.864, 2.724, 0.0], [-0.438, -0.844, 45.321]], "species": ["B", "B", "B", "B", "B", "B", "B", "B", "B", "Ru", "Ru", "Ru", "Ru", "Ru", "Ru", "Ru", "Ru", "Ru", "B", "B", "B", "B", "B", "B", "B", "B", "B", "N", "N", "N", "N", "N", "N", "N", "N", "B", "N", "N", "N", "N", "N", "N", "N", "Ga", "Ga", "Ga", "Ga", "Ga", "Ga", "Ga", "Al", "Al", "Al", "Al", "Al", "Al", "Al", "N", "N", "N", "N", "N", "N", "N", "Ga", "Ga", "Ga", "Ga", "Ga", "Ga", "Ga", "N", "N", "N", "N", "N", "N", "N", "Al", "Al", "Al", "Al", "Al", "Al", "Al", "N", "N", "N", "N", "N", "N", "N", "Ga", "Ga", "Ga", "Ga", "Ga", "Ga", "Ga", "N", "N", "N", "N", "N", "N", "N", "Al", "Al", "Al", "Al", "Al", "Al", "Al", "N", "N", "N", "N", "N", "N", "N", "Ga", "Ga", "Ga", "Ga", "Ga", "Ga", "Ga", "N", "N", "N", "N", "N", "N", "N", "Al", "Al", "Al", "Al", "Al", "Al", "Al", "N", "N", "N", "N", "N", "N", "N", "B", "B", "B", "B", "B", "B", "Ru", "Ru", "Ru", "Ru", "Ru", "Ru", "Ru", "Ru", "Ru", "B", "B", "B", "B", "B", "B", "B", "B", "B", "Ru", "Ru", "Ru", "Ru", "Ru", "Ru", "Ru", "Ru", "Ru", "B", "B", "B", "B", "B", "B", "B", "B", "B", "B", "B", "B", "B", "B", "B", "B", "B", "B", "Ru", "Ru", "Ru", "Ru", "Ru", "Ru", "Ru", "Ru", "Ru", "B", "B", "B", "B", "B", "B", "B", "B", "B", "Ru", "Ru", "Ru", "Ru", "Ru", "Ru", "Ru", "Ru", "Ru", "B", "B", "B", "B", "B", "B", "B", "B", "B", "B", "B", "B", "B", "B", "B", "B", "B", "B", "Ru", "Ru", "Ru", "Ru", "Ru", "Ru", "Ru", "Ru", "Ru", "B", "B", "B", "B", "B", "B", "B", "B", "B", "Ru", "Ru", "Ru", "Ru", "Ru", "Ru", "Ru", "Ru", "Ru", "B", "B", "B", "B", "B", "B", "B", "B", "B"], "cartesian_positions_angstrom": [[1.48, 2.676, -13.733], [-0.619, 0.848, -13.745], [-5.849, 2.661, -13.756], [3.586, 4.485, -13.755], [0.952, 5.392, -13.749], [-3.237, 1.762, -13.756], [-1.163, 3.595, -13.693], [-1.666, 6.284, -13.724], [-3.747, 4.485, -13.717], [-6.898, 3.88, -12.326], [0.44, 3.88, -12.296], [-4.821, 5.702, -12.308], [-2.708, 7.513, -12.354], [-1.661, 2.054, -12.332], [-4.284, 2.97, -12.369], [-0.084, 6.607, -12.355], [2.531, 5.692, -12.358], [-2.201, 4.802, -12.222], [3.652, 4.485, -10.489], [-3.187, 1.691, -10.453], [1.011, 5.338, -10.468], [1.568, 2.611, -10.409], [-0.525, 0.78, -10.441], [-5.768, 2.582, -10.449], [-1.58, 6.314, -10.242], [-1.052, 3.419, -10.301], [-3.777, 4.402, -10.279], [-2.641, 7.526, -10.199], [0.53, 3.753, -10.043], [-4.794, 5.662, -10.02], [-1.578, 1.921, -10.131], [-4.273, 2.873, -10.245], [2.573, 5.663, -10.191], [0.013, 6.594, -10.198], [-6.792, 3.801, -10.007], [-2.122, 4.678, -9.935], [-7.878, 2.662, -7.326], [1.548, 2.71, -7.285], [-4.684, 2.774, -7.366], [3.155, 5.415, -7.317], [-1.553, 2.749, -7.279], [-3.182, 5.465, -7.192], [0.01, 5.454, -7.284], [0.022, 3.663, -7.955], [-1.621, 6.245, -7.993], [-3.059, 3.736, -8.057], [-6.34, 3.623, -7.952], [1.584, 6.374, -7.847], [-1.568, 0.931, -7.857], [3.139, 3.559, -7.924], [-4.705, 2.745, -5.414], [-3.153, 5.449, -5.338], [-1.573, 2.736, -5.375], [-0.003, 5.448, -5.373], [0.003, -0.022, -5.397], [1.562, 2.719, -5.376], [3.15, 5.436, -5.374], [-6.291, 3.623, -4.836], [3.129, 3.632, -4.804], [-3.145, 3.629, -4.807], [-1.569, 6.351, -4.806], [-1.568, 0.904, -4.836], [-0.0, 3.635, -4.812], [1.579, 6.367, -4.846], [-6.291, 3.632, -2.846], [3.145, 3.632, -2.846], [-3.145, 3.632, -2.846], [-1.573, 6.356, -2.846], [-1.573, 0.908, -2.846], [0.0, 3.632, -2.846], [1.573, 6.356, -2.846], [-4.718, 2.724, -2.178], [-3.145, 5.448, -2.178], [-1.573, 2.724, -2.178], [0.0, 5.448, -2.178], [0.0, 0.0, -2.178], [1.573, 2.724, -2.178], [3.145, 5.448, -2.178], [-4.718, 2.724, -0.286], [-3.145, 5.448, -0.286], [-1.573, 2.724, -0.286], [0.0, 5.448, -0.286], [0.0, 0.0, -0.286], [1.573, 2.724, -0.286], [3.145, 5.448, -0.286], [-6.291, 3.632, 0.286], [3.145, 3.632, 0.286], [-3.145, 3.632, 0.286], [-1.573, 6.356, 0.286], [-1.573, 0.908, 0.286], [0.0, 3.632, 0.286], [1.573, 6.356, 0.286], [-6.291, 3.632, 2.252], [3.145, 3.632, 2.252], [-3.145, 3.632, 2.252], [-1.573, 6.356, 2.252], [-1.573, 0.908, 2.252], [0.0, 3.632, 2.252], [1.573, 6.356, 2.252], [-4.718, 2.724, 2.919], [-3.145, 5.448, 2.919], [-1.573, 2.724, 2.919], [0.0, 5.448, 2.919], [0.0, 0.0, 2.919], [1.573, 2.724, 2.919], [3.145, 5.448, 2.919], [-4.709, 2.716, 4.822], [-3.138, 5.446, 4.821], [-1.566, 2.716, 4.817], [0.007, 5.44, 4.822], [0.008, -0.006, 4.82], [1.585, 2.715, 4.821], [3.151, 5.436, 4.819], [-6.282, 3.621, 5.386], [3.154, 3.624, 5.388], [-3.134, 3.628, 5.376], [-1.564, 6.352, 5.385], [-1.567, 0.898, 5.377], [0.01, 3.618, 5.372], [1.582, 6.346, 5.381], [-1.574, 0.885, 7.342], [-3.119, 3.635, 7.344], [0.029, 3.59, 7.336], [-1.563, 6.345, 7.358], [-6.269, 3.62, 7.36], [1.597, 6.331, 7.352], [3.165, 3.618, 7.375], [-1.556, 2.7, 7.987], [0.005, 0.0, 8.015], [-4.681, 2.706, 7.99], [0.012, 5.408, 7.976], [-3.122, 5.439, 8.021], [3.16, 5.434, 8.03], [1.596, 2.702, 8.018], [-1.545, 2.694, 9.871], [0.016, 0.021, 9.905], [-4.643, 2.701, 9.877], [0.013, 5.363, 9.852], [-3.164, 5.487, 9.956], [3.139, 5.354, 9.965], [1.68, 2.711, 9.952], [1.537, 6.319, 10.38], [-6.217, 3.577, 10.391], [-1.506, 6.364, 10.38], [-1.613, 0.904, 10.514], [-3.063, 3.65, 10.427], [0.034, 3.528, 10.432], [3.174, 3.612, 10.503], [-6.099, 3.535, 11.848], [1.404, 6.273, 11.832], [-1.402, 6.385, 11.825], [-1.95, 1.177, 11.945], [-2.871, 3.763, 11.9], [0.008, 3.281, 11.902], [3.127, 3.646, 13.375], [-0.053, 7.276, 13.32], [-1.593, 2.746, 13.331], [-2.197, 5.438, 13.399], [1.044, 1.909, 13.401], [2.653, 6.325, 13.403], [5.289, 5.39, 13.43], [-4.327, 3.63, 13.398], [0.526, 4.64, 13.406], [-3.215, 6.648, 14.76], [-5.265, 4.902, 14.767], [2.104, 4.842, 14.767], [-0.605, 5.738, 14.8], [-7.319, 3.11, 14.784], [-4.679, 2.112, 14.787], [-2.701, 3.897, 14.839], [-0.021, 3.128, 14.85], [-2.058, 1.243, 14.834], [1.033, 1.852, 16.325], [-1.585, 2.751, 16.306], [5.242, 5.458, 16.303], [-4.226, 3.647, 16.335], [2.623, 6.366, 16.317], [3.127, 3.651, 16.288], [-0.012, 7.279, 16.293], [0.511, 4.585, 16.339], [-2.137, 5.458, 16.322], [-7.343, 3.046, 17.752], [-2.103, 1.227, 17.758], [-3.162, 6.675, 17.757], [-4.733, 2.125, 17.759], [2.086, 4.867, 17.764], [-5.264, 4.862, 17.764], [-0.551, 5.777, 17.764], [-0.014, 3.056, 17.769], [-2.646, 3.946, 17.767], [1.026, 1.838, 18.519], [-1.587, 2.742, 18.51], [5.233, 5.463, 18.502], [-4.219, 3.646, 18.522], [2.614, 6.374, 18.516], [3.128, 3.65, 18.499], [-0.015, 7.279, 18.509], [0.508, 4.567, 18.522], [-2.117, 5.46, 18.518], [-7.351, 3.045, 19.976], [-2.105, 1.224, 19.979], [-3.159, 6.675, 19.974], [-4.73, 2.132, 19.981], [2.083, 4.859, 19.979], [-5.259, 4.859, 19.98], [-0.541, 5.767, 19.982], [-0.015, 3.046, 19.985], [-2.638, 3.948, 19.982], [1.032, 1.83, 21.41], [-1.589, 2.736, 21.41], [5.23, 5.461, 21.405], [-4.212, 3.646, 21.409], [2.61, 6.369, 21.406], [3.132, 3.647, 21.406], [-0.015, 7.278, 21.408], [0.51, 4.556, 21.411], [-2.114, 5.461, 21.407], [-7.351, 3.04, 22.846], [-2.107, 1.223, 22.848], [-3.156, 6.672, 22.846], [-4.729, 2.131, 22.848], [2.087, 4.856, 22.846], [-5.253, 4.857, 22.846], [-0.537, 5.764, 22.848], [-0.011, 3.04, 22.848], [-2.633, 3.947, 22.848], [1.04, 1.828, 24.299], [-1.581, 2.736, 24.301], [5.234, 5.46, 24.3], [-4.204, 3.644, 24.299], [2.612, 6.368, 24.299], [3.137, 3.644, 24.298], [-0.01, 7.276, 24.298], [0.516, 4.552, 24.299], [-2.106, 5.46, 24.299], [-7.347, 3.039, 25.056], [-2.105, 1.222, 25.058], [-3.153, 6.67, 25.056], [-4.726, 2.13, 25.058], [2.089, 4.854, 25.056], [-5.25, 4.855, 25.056], [-0.532, 5.762, 25.057], [-0.008, 3.038, 25.057], [-2.63, 3.946, 25.056], [1.042, 1.829, 26.508], [-1.579, 2.737, 26.51], [5.237, 5.46, 26.507], [-4.2, 3.645, 26.508], [2.616, 6.367, 26.506], [3.14, 3.642, 26.505], [-0.006, 7.277, 26.506], [0.517, 4.55, 26.506], [-2.103, 5.458, 26.507], [-7.344, 3.042, 27.941], [-2.098, 1.224, 27.942], [-3.15, 6.672, 27.942], [-4.722, 2.131, 27.94], [2.091, 4.852, 27.94], [-5.253, 4.851, 27.947], [-0.528, 5.762, 27.94], [-0.008, 3.032, 27.947], [-2.628, 3.942, 27.947], [1.038, 1.827, 29.385], [-1.582, 2.736, 29.39], [5.24, 5.464, 29.377], [-4.199, 3.645, 29.379], [2.619, 6.367, 29.368], [3.139, 3.639, 29.37], [-0.005, 7.277, 29.369], [0.516, 4.544, 29.374], [-2.103, 5.454, 29.376], [-7.339, 3.035, 30.829], [-2.097, 1.228, 30.82], [-3.143, 6.66, 30.803], [-4.716, 2.136, 30.792], [2.092, 4.849, 30.799], [-5.242, 4.848, 30.839], [-0.534, 5.757, 30.8], [-0.018, 3.033, 30.845], [-2.628, 3.946, 30.857]]}}], "notes_on_the_results": {"notes": ["in cell 1 the two interfaces together hold much more N than the semiconductor's formula gives, as the search could add and remove atoms; a real contact with less N to draw on could have another barrier", "the search could add or remove atoms at the chemical potentials given, as if from a reservoir, and the interface energy includes what that gained; had the two crystals been their only source, with pure elements left over or the alloy's proportions shifted, the same cells would give 2.19 J/m², or less if those elements reacted in turn"]}, "run_times": ["structure search with the learned potential PET-MAD, 2 runs (122 to 280 atoms): 792 to 1,605 s each on 16 vCPUs (AMD EPYC).", "r²SCAN relaxation in our DFT code (280 atoms): 1,167 s on 16 vCPUs (Intel Xeon).", "r²SCAN single point in our DFT code (280 atoms): 1,453 s on 60 vCPUs (Intel Xeon)."]}